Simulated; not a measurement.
{"material": "3 layers of MoSi₂N₄, stacked as AbBcBbA BcCaCcB AbBcBbA", "series": ["3 layers of MoSi₂N₄: the stacking changes", "MoSi₂N₄ in alternating (ABA) stacking: the number of layers changes"], "method": "Plane-wave PAW DFT in VASP, with static nuclei and a dipole correction, for a free-standing stack. It's relaxed in r²SCAN+rVV10 at 550 eV and 15×15 k-points, and again in each of rev-vdW-DF2, optB86b-vdW and LDA, on that method's own lattice. The lattice is the lone layer's. HSE06-D3(BJ) gives single points on the r²SCAN+rVV10 structures, at 450 eV and 6×6 k-points. Levels are generalised Kohn–Sham ones, on the mesh and the lines of symmetry, or for HSE06 on its mesh and at the main method's edges and valleys. Spin–orbit coupling is left out unless it's named, and starts with spin were tried in r²SCAN+rVV10. Each layer's type of structure is assumed, and it may never have been made in that form. The stacking is chosen, and keeps its threefold symmetry. It needn't be the lowest. The FFT grids are set by hand, so that compared runs share them, and VASP warns wherever one is under its accurate size.", "definitions": "A stacking's letters are its planes' sites from the bottom, with capitals for the anions and a space between layers. Two layers are parallel if the sites run the same way from the first plane of each to its second. The binding energy is against the layers alone on the same lattice, per area of one interface, and a spacing is between the facing planes of atoms. The potential's step is the electrostatic potential in the vacuum above less that below, and so is positive where the dipole points up. An electron's vacuum level is that much higher below than above. The polarisation is the dipole per area, which is ε₀ times the step. The moved electrons are those that cross the middle of a gap as the layers are put together.", "known_errors": ["Against measurements, r²SCAN+rVV10's mean absolute error, as a share of their mean, is 16% for the steps of BN's and four dichalcogenides' parallel stacks of 2 to 6 layers (chiefly Wang et al., arXiv:2108.07659, and Cao et al., arXiv:2407.20303; 14 values, mostly too low; 18% in changes between like cases, with 13 of 16 the right way; mark met); 0.3% for hexagonal layers' lattice constants, against their bulk crystals' (11 values, mostly too high; 2.2% in changes between like cases, with 53 of 53 the right way; mark met); 1.6% for the distances between layers' middles, against their bulk crystals' (13 values, mostly too high; 3.4% in changes between like cases, with 67 of 67 the right way; mark met). The marks are our own, and were set beforehand.", "r²SCAN+rVV10's steps are 10% off measured ones in bilayers and 20% in thicker stacks, for BN and dichalcogenides. It puts MoS₂'s above those of WS₂, MoSe₂ and WSe₂, where the one study of all four puts it lowest.", "The LDA has no long-range dispersion. Its binding energies in an early sample of bilayers differ from r²SCAN+rVV10's by 34% (144 cases, mostly below, and 50% at worst).", "Band edges and gaps weren't checked against measurements. These methods' gaps, HSE06's included, are usually under a free layer's quasiparticle gap."], "layers": [{"layer": "MoSi₂N₄", "structure": "of MoSi₂N₄'s type", "r²SCAN+rVV10": {"own_lattice_constant_A": 2.891, "strain_percent": 0.0, "size_of_its_own_step_V": 0.0}}], "each_layer_against_the_one_below": ["parallel", "parallel"], "lattice_constant_A": {"r²SCAN+rVV10": 2.891, "rev-vdW-DF2": 2.903, "optB86b-vdW": 2.903, "LDA": 2.878}, "binding_energy_meV_per_A2": {"r²SCAN+rVV10": 26.75, "LDA": 9.09}, "spacings_from_the_bottom_A": {"r²SCAN+rVV10": [2.993, 2.993], "rev-vdW-DF2": [2.995, 2.995], "optB86b-vdW": [2.986, 2.986], "LDA": [2.997, 2.997]}, "potential's_step_mV": {"r²SCAN+rVV10": 0.0, "rev-vdW-DF2": 0.0, "optB86b-vdW": 0.0, "LDA": 0.0, "HSE06-D3(BJ)": 0.0}, "methods_agree_on_its_sign": "too small to tell", "polarisation_pC_per_m": {"r²SCAN+rVV10": 0.0, "rev-vdW-DF2": 0.0, "optB86b-vdW": 0.0, "LDA": 0.0, "HSE06-D3(BJ)": 0.0}, "rise_of_the_mean_potential_at_the_atoms_from_each_layer_to_the_next_mV": {"r²SCAN+rVV10": [129.3, -129.3], "rev-vdW-DF2": [133.6, -133.6], "rev-vdW-DF2 with spin–orbit coupling": [133.6, -133.6], "optB86b-vdW": [135.0, -135.0], "LDA": [133.4, -133.4], "HSE06": [125.5, -125.5]}, "electrons_moved_up_across_each_gap_1e12_per_cm2": {"r²SCAN+rVV10": [-2.63, 2.63]}, "gap_eV": {"r²SCAN+rVV10": 1.754, "rev-vdW-DF2": 1.589, "rev-vdW-DF2 with spin–orbit coupling": 1.586, "optB86b-vdW": 1.59, "LDA": 1.584, "HSE06": 2.234}, "valence_and_conduction_edges_against_the_vacuum_above_eV": {"r²SCAN+rVV10": [-5.446, -3.692], "rev-vdW-DF2": [-5.557, -3.968], "rev-vdW-DF2 with spin–orbit coupling": [-5.558, -3.972], "optB86b-vdW": [-5.518, -3.928], "LDA": [-5.534, -3.95], "HSE06": [-5.853, -3.619]}, "their_places": {"r²SCAN+rVV10": ["Γ, with 42%, 16% and 42% on the layers from the bottom", "K, with 0%, 100% and 0% on the layers from the bottom"], "rev-vdW-DF2 with spin–orbit coupling": ["Γ, with 42%, 16% and 42% on the layers from the bottom", "K, with 0%, 100% and 0% on the layers from the bottom"], "HSE06": ["Γ, with 42%, 16% and 42% on the layers from the bottom", "K, with 0%, 100% and 0% on the layers from the bottom"]}, "r²SCAN+rVV10_structure": {"cell_A": [[2.5036, -1.4454, 0.0], [2.5036, 1.4454, 0.0], [0.0, 0.0, 42.0]], "fractional_positions": {"N": "0.0000 0.0000 0.1806; 0.3333 0.3333 0.2337; 0.3333 0.3333 0.2930; 0.0000 0.0000 0.3460; 0.3333 0.3333 0.4173; 0.6667 0.6667 0.4703; 0.6667 0.6667 0.5297; 0.3333 0.3333 0.5827; 0.0000 0.0000 0.6540; 0.3333 0.3333 0.7070; 0.3333 0.3333 0.7663; 0.0000 0.0000 0.8194", "Si": "0.3333 0.3333 0.1924; 0.3333 0.3333 0.3343; 0.6667 0.6667 0.4290; 0.6667 0.6667 0.5710; 0.3333 0.3333 0.6657; 0.3333 0.3333 0.8076", "Mo": "0.6667 0.6667 0.2634; 0.0000 0.0000 0.5000; 0.6667 0.6667 0.7366"}}, "run_times": ["r²SCAN+rVV10 relaxation in VASP, 3 runs (7 atoms): 217 to 227 s each on 16 vCPUs (AMD EPYC).", "r²SCAN+rVV10 relaxation in VASP (21 atoms): 1,116 s on 32 vCPUs (AMD EPYC).", "r²SCAN+rVV10 single point and bands in VASP (21 atoms): 665 s on 32 vCPUs (AMD EPYC).", "rev-vdW-DF2 relaxation in VASP, 2 runs (7 atoms): 119 to 238 s each on 8 vCPUs (AMD EPYC).", "rev-vdW-DF2 relaxation in VASP (21 atoms): 604 s on 32 vCPUs (AMD EPYC).", "rev-vdW-DF2 single point and bands in VASP (21 atoms): 310 s on 32 vCPUs (AMD EPYC).", "rev-vdW-DF2 single point and bands with spin–orbit coupling in VASP (21 atoms): 1,246 s on 32 vCPUs (AMD EPYC).", "optB86b-vdW relaxation in VASP, 2 runs (7 atoms): 125 to 247 s each on 8 vCPUs (AMD EPYC).", "optB86b-vdW relaxation in VASP (21 atoms): 535 s on 32 vCPUs (AMD EPYC).", "optB86b-vdW single point and bands in VASP (21 atoms): 338 s on 32 vCPUs (AMD EPYC).", "LDA relaxation in VASP, 2 runs (7 atoms): 103 to 139 s each on 8 vCPUs (AMD EPYC).", "LDA relaxation in VASP (21 atoms): 519 s on 32 vCPUs (Intel Xeon).", "LDA single point and bands in VASP (21 atoms): 218 s on 32 vCPUs (AMD EPYC).", "r²SCAN+rVV10 single points with spin in VASP (21 atoms): 1,036 s on 32 vCPUs (Intel Xeon).", "r²SCAN+rVV10 single points of the layers, together and alone, in VASP (21 atoms): 1,045 s on 32 vCPUs (Intel Xeon).", "HSE06-D3(BJ) single point in VASP (21 atoms): 1,209 s on 32 vCPUs (AMD EPYC)."]}